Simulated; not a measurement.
{"formula": "SrCr2PaO8", "space_group": "I-4m2", "property": "orbital make-up of the electronic states", "method": {"name": "r²SCAN+U (U = 1 eV on Cr), with Löwdin's projections of the states", "program": "our DFT code", "known_error": "In our tests on eleven compounds of Cr to Ni, VASP's U, which acts on other orbitals than our DFT code's, gave the d states 1 to 9 points more of the valence edge, in one made the lowest empty state another band's, and moved the d states' centre up by up to 0.4 eV and the anion's p down by up to 0.6 in the five where those were compared, while another choice of orbitals often changes a share by 10 to 60% of itself."}, "notes": ["Our DFT code projects the states on free atoms' orbitals, made orthogonal by Löwdin's method, and our own script averages over energy, so counts and shares are approximate.", "A shell's centre is the mean energy of the middle 80% of its filled states, over all its element's atoms, and its marks are the means around their 10% and 90% points. Its count includes its share of the bonds, so a formally empty shell has one too.", "What a shell has below the lowest energy that is counted, as in the 2s bands of N, O and F, is left out, so its count can be short.", "Energies are from the valence-band top, and states are counted down to −12 eV. A shell may have gaps between its marks, so its centre is a mean and needn't be a level. Weight in a distant band can pull a mark far out, and the centre too.", "The U lowers the filled states of the shell that it acts on and raises the empty ones, so these figures depend on its size.", "In reality the 5f states of Pa are much changed by spin–orbit coupling and by correlation, which are left out, so their figures are only a rough guide.", "The shares of the highest filled and the lowest empty state are means over any states that are degenerate with them. Those within 0.3 eV can differ, since a flatter band nearby can outweigh that state.", "The rest of the states lies in shells that aren't named, such as most elements' outer s, or in no orbital, as between the atoms. Most metals' empty p shells aren't projected on, so their neighbours' counts and shares take in part of that weight.", "The empty d shell of Sr is projected on for the shares, and not for the counts.", "The d shells of Sr and Pa are wide enough to take in part of the neighbours' states, so their weight in the filled states can be too high.", "The remaining notes are on the crystal's structure and ground state.", "Few compounds of Pa have been made, so a missing competing phase is likelier than usual.", "r²SCAN+U can choose the wrong magnetic order, or give one to a crystal that really has none."], "caution": "The crystal's structure or ground state is in some doubt; see the notes after the results.", "structure": {"cell": {"a": 7.209, "c": 6.405}, "sites": [["Sr", "2a", 0, 0, 0], ["Cr", "2b", 0, 0, 0.5], ["Cr", "2c", 0, 0.5, 0.25], ["Pa", "2d", 0, 0.5, 0.75], ["O", "8i", 0.1982, 0, 0.3354], ["O", "8i", 0.3289, 0, 0.93]], "relaxed_in": "r²SCAN+U (U = 1 eV on Cr)", "starting_structure": "a calculated one from the Alexandria database"}, "values": {"filled_shells": {"Cr 3d": {"electrons_per_atom": 3.9, "centre_eV": -4.45, "lower_mark_eV": -5.9, "upper_mark_eV": -0.5}, "Pa 6d": {"electrons_per_atom": 1.5, "centre_eV": -4.94, "lower_mark_eV": -6.0, "upper_mark_eV": -2.8}, "Pa 5f": {"electrons_per_atom": 1.4, "centre_eV": -3.49, "lower_mark_eV": -4.9, "upper_mark_eV": -1.0}, "O 2p": {"electrons_per_atom": 4.8, "centre_eV": -3.88, "lower_mark_eV": -5.7, "upper_mark_eV": -2.2}}, "shares_within_0.3_eV_of_the_valence_band_top_percent": {"O 2p": 47, "Cr 3d": 43, "Pa 5f": 5, "Sr 4d": 1, "Pa 6d": 1, "the rest": 3}, "shares_within_0.3_eV_of_the_conduction_band_bottom_percent": {"Cr 3d": 60, "O 2p": 25, "Pa 5f": 6, "Pa 6d": 3, "Sr 4d": 1, "the rest": 6}, "shares_of_the_highest_filled_state_percent": {"O 2p": 54, "Cr 3d": 43, "Pa 6d": 1, "the rest": 3}, "shares_of_the_lowest_empty_state_percent": {"Cr 3d": 62, "O 2p": 23, "Pa 5f": 4, "Pa 6d": 3, "Sr 4d": 1, "the rest": 8}, "other_spins_edge_below_the_valence_band_top_eV": 0.12, "other_spins_edge_above_the_conduction_band_bottom_eV": 0.75, "top_and_bottom_have_opposite_spins": false}, "ground_state": {"method": "r²SCAN+U", "program": "our DFT code", "energy_above_hull_meV_per_atom": 154, "magnetic_order": "ferrimagnetic", "kind_of_order_is_decided_in_this_method": false}, "notes_on_the_results": {"notes": ["The remaining notes are on the crystal's structure and ground state.", "The magnetic order is undecided, since the lowest states are too close to rank with confidence.", "The gap depends on the order: in r²SCAN+U and on the same k-points, another state, with opposed spins and no net moment, has a gap that is 0.30 eV wider.", "The electrons with a U may settle in several states, and this is the lowest that a search found in this cell.", "In our tests on oxides of tetravalent or pentavalent Cr, so narrow a gap in r²SCAN with a U was typically a quarter of HSE06's. So it may be several times too narrow, though the only one that we could set against measurement was too wide."]}, "run_times": {"this_property": ["Our DFT code, r²SCAN+U single point with density of states, 2 runs (12 atoms, 6×6×6 k-mesh, 12×12×12 k-mesh for the density of states, spin-polarised): 62 to 72 s each on 16 vCPUs (Intel Xeon).", "Of these, the runs added for the analysis of the shells (methods run: r²SCAN+U) used 19 vCPU-minutes.", "Of these, the runs added for the analysis of the band edges (methods run: r²SCAN+U) used 17 vCPU-minutes.", "A calculation may also rest on runs that weren't added for it."]}}